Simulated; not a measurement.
{"formula": "Sr2La2CuMnO8", "space_group": "Pmmm", "property": "Bader charges", "method": {"name": "r²SCAN+U (U = 3 eV on Cu and 1.7 eV on Mn), with Bader's analysis of the density", "program": "our DFT code", "known_error": "In our tests on over 100 crystals, our DFT code's and VASP's mean charges of an element differed by 0.01 e in the median, and by about 0.3 e at most, in perchlorates, where our DFT code's match a calculation with all the electrons."}, "notes": ["Sites are numbered by element in the order of the structure's list, and are given only where an element's atoms differ by 0.05 e or more.", "A Bader charge is not an oxidation state: in a salt it's usually smaller, and in an alloy it also counts how the atoms share the space.", "Our own script averages the atoms' charges, and gives any maximum of the density on a bond between two like atoms of a non-metal or metalloid to those atoms.", "Electrons between the atoms, as in an electride, count as an atom's unless the density has a maximum there.", "The remaining notes are on the crystal's structure and ground state.", "r²SCAN+U can choose the wrong magnetic order, or give one to a crystal that really has none.", "With a U, an order of the d orbitals can distort a crystal far more than it really does."], "caution": "The crystal's structure or ground state is in some doubt; see the notes after the results.", "structure": {"cell": {"a": 3.843, "b": 3.892, "c": 12.386}, "sites": [["Sr", "2q", 0, 0, 0.3625], ["La", "2t", 0.5, 0.5, 0.1427], ["Cu", "1a", 0, 0, 0], ["Mn", "1h", 0.5, 0.5, 0.5], ["O", "1b", 0.5, 0, 0], ["O", "1d", 0.5, 0, 0.5], ["O", "1e", 0, 0.5, 0], ["O", "1g", 0, 0.5, 0.5], ["O", "2q", 0, 0, 0.1667], ["O", "2t", 0.5, 0.5, 0.3326]], "relaxed_in": "r²SCAN+U (U = 3 eV on Cu and 1.7 eV on Mn)", "starting_structure": "a calculated one from the Alexandria database"}, "values": {"mean_charges_e": {"Sr": 1.58, "La": 2.11, "Cu": 1.29, "Mn": 1.86, "O": -1.32}, "charges_of_unlike_sites_e": {"O1": -1.25, "O2": -1.3, "O3": -1.26, "O4": -1.29, "O5": -1.35, "O6": -1.36}, "mean_basin_volumes_Å3": {"Sr": 15.5, "La": 18.4, "Cu": 7.3, "Mn": 7.2, "O": 12.9}}, "ground_state": {"method": "r²SCAN+U", "program": "our DFT code", "energy_above_hull_meV_per_atom": 59, "magnetic_order": "antiferromagnetic"}, "notes_on_the_results": {"notes": ["The remaining notes are on the crystal's structure and ground state.", "The crystal's structure is within 0.1 Å of space group P4/mmm.", "The crystal's relaxation began in space group P4/mmm with 14 atoms in the primitive cell, and didn't keep that symmetry.", "The crystal comes out as a metal with its U, which suits insulators: a U favours moments, and an order of charges or orbitals that would open a gap can be missed."]}, "run_times": {"this_property": ["Our DFT code, r²SCAN+U single point with Bader charges (56 atoms, 128 k-points, spin-polarised): 4.6 min on 32 vCPUs (Intel Xeon)."]}}